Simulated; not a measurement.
{"series": "Capture at the (+3/+2) level of H_i in Hf₀.₅Zr₀.₅O₂ in hafnia's polar orthorhombic form, with Hf and Zr in alternate (001) planes, alone and with a neighbouring defect", "what_changes": "the neighbour", "about": "These values are gathered from the members' own records, and the series may have further members that aren't given here. A pair of members is compared in the methods that have both. The methods disagree on it if two put it in opposite orders, each by more than any stated margin, and it's otherwise too close to tell if one is within that margin. Signs are counted likewise. A percentage is null where the mean size is within the margin. Agreement between methods doesn't show that they're right.", "quantities": [{"quantity": "the level above the valence band, in eV", "methods_and_checks": ["DFT, in supercells of 120 to 224 sites, with the screened hybrid HSE06, r²SCAN with 1/ε∞ of exact exchange (DD-r²SCAN), the middle-range hybrid HISS and plain r²SCAN. Each has its own band edges and its own curves, along the line between the two charges' minima. A small v is a vacancy. HSE06's levels passed their lab check, missing 55 measured ones, mostly in Si, Ge and GaN, by 0.13 eV on average (10% of the gap), while HISS's and r²SCAN's failed it. HSE06's differences within a host missed by 0.14 eV, nearly their own mean size, its only three in oxides were about 0.4 eV too shallow, and no gate oxide or silicon nitride was checked."], "members": [{"member": "v_O–H_i", "note": "It lies on site 2 of O's 4 kinds (2 Hf and 1 Zr at a mean 2.11 Å in the crystal). +2 is never the stable charge. Its own record has further notes.", "HSE06": 3.73, "DD-r²SCAN": 4.07, "HISS": 4.35, "r²SCAN": 2.92}, {"member": "C_O–H_i", "note": "It lies on site 1 of O's 4 kinds (1 Hf and 2 Zr at a mean 2.11 Å in the crystal). +2 is never the stable charge. Its own record has further notes. In C_O–H_i(+3), C has left its site. In C_O–H_i(+2), C has left its site.", "HSE06": 3.11, "DD-r²SCAN": 3.34, "HISS": 3.69, "r²SCAN": 2.15}, {"member": "W_Hf–H_i", "note": "Its own record has further notes.", "HSE06": 2.91, "DD-r²SCAN": 3.18, "HISS": 3.26, "r²SCAN": 2.29}], "agreement": {"margin": 0.03, "all methods": {"on_each_member's_sign": {"agree": 3, "disagree": 0}, "on_each_pair's_order": {"agree": 2, "disagree": 1}}, "DD-r²SCAN against HSE06": {"on_each_member's_sign": {"agree": 3, "disagree": 0}, "on_each_pair's_order": {"agree": 3, "disagree": 0}, "mean_difference": 0.28, "mean_absolute_difference_as_percent_of_the_mean_size": 8.6, "mean_absolute_difference_in_changes_between_members_as_percent_of_their_mean_size": 13.4}, "HISS against HSE06": {"on_each_member's_sign": {"agree": 3, "disagree": 0}, "on_each_pair's_order": {"agree": 3, "disagree": 0}, "mean_difference": 0.517, "mean_absolute_difference_as_percent_of_the_mean_size": 15.9, "mean_absolute_difference_in_changes_between_members_as_percent_of_their_mean_size": 32.9}, "r²SCAN against HSE06": {"on_each_member's_sign": {"agree": 3, "disagree": 0}, "on_each_pair's_order": {"agree": 2, "disagree": 1}, "mean_difference": -0.797, "mean_absolute_difference_as_percent_of_the_mean_size": 24.5, "mean_absolute_difference_in_changes_between_members_as_percent_of_their_mean_size": 41.5}}}, {"quantity": "the mean of the two charges' relaxation energies, in eV", "methods_and_checks": ["DFT, in supercells of 120 to 224 sites, with the screened hybrid HSE06, r²SCAN with 1/ε∞ of exact exchange (DD-r²SCAN), the middle-range hybrid HISS and plain r²SCAN. Each has its own band edges and its own curves, along the line between the two charges' minima. A small v is a vacancy. These missed their lab check: 20 in HSE06, mostly in GaN, were too large by 0.17 eV on average (53% of their mean), as an offset and not a factor, though changes within a host were good to 28%."], "members": [{"member": "v_O–H_i", "note": "It lies on site 2 of O's 4 kinds (2 Hf and 1 Zr at a mean 2.11 Å in the crystal). +2 is never the stable charge. Its own record has further notes.", "HSE06": 1.18, "DD-r²SCAN": 1.22, "r²SCAN": 1.1}, {"member": "C_O–H_i", "note": "It lies on site 1 of O's 4 kinds (1 Hf and 2 Zr at a mean 2.11 Å in the crystal). +2 is never the stable charge. Its own record has further notes. In C_O–H_i(+3), C has left its site. In C_O–H_i(+2), C has left its site. r²SCAN's rests on an extended curve.", "HSE06": 2.46, "DD-r²SCAN": 2.58, "HISS": 2.7, "r²SCAN": 2.47}, {"member": "W_Hf–H_i", "note": "Its own record has further notes.", "HSE06": 0.99, "DD-r²SCAN": 1.02, "HISS": 1.09, "r²SCAN": 0.88}]}, {"quantity": "the classical barrier to capturing an electron, in eV, where the level is in the gap and the curves give one under 2.5", "methods_and_checks": ["DFT, in supercells of 120 to 224 sites, with the screened hybrid HSE06, r²SCAN with 1/ε∞ of exact exchange (DD-r²SCAN), the middle-range hybrid HISS and plain r²SCAN. Each has its own band edges and its own curves, along the line between the two charges' minima. A small v is a vacancy. These missed their lab check: half of 16 in HSE06 were 0.12 to 2.3 eV where the measured activation energy is under 0.09, so a high one doesn't show that the real capture is slow."], "members": [{"member": "v_O–H_i", "note": "It lies on site 2 of O's 4 kinds (2 Hf and 1 Zr at a mean 2.11 Å in the crystal). +2 is never the stable charge. Its own record has further notes. HSE06's, DD-r²SCAN's, HISS's and r²SCAN's rest on an extended curve.", "r²SCAN": 0.07}, {"member": "C_O–H_i", "note": "It lies on site 1 of O's 4 kinds (1 Hf and 2 Zr at a mean 2.11 Å in the crystal). +2 is never the stable charge. Its own record has further notes. In C_O–H_i(+3), C has left its site. In C_O–H_i(+2), C has left its site. HSE06's, DD-r²SCAN's, HISS's and r²SCAN's rest on an extended curve.", "HSE06": 0.01, "DD-r²SCAN": 0.0, "HISS": 0.0, "r²SCAN": 0.02}, {"member": "W_Hf–H_i", "note": "Its own record has further notes. DD-r²SCAN's, HISS's and r²SCAN's rest on an extended curve."}]}, {"quantity": "the classical barrier to capturing a hole, in eV, where the level is in the gap and the curves give one under 2.5", "methods_and_checks": ["DFT, in supercells of 120 to 224 sites, with the screened hybrid HSE06, r²SCAN with 1/ε∞ of exact exchange (DD-r²SCAN), the middle-range hybrid HISS and plain r²SCAN. Each has its own band edges and its own curves, along the line between the two charges' minima. A small v is a vacancy. These missed their lab check: half of 16 in HSE06 were 0.12 to 2.3 eV where the measured activation energy is under 0.09, so a high one doesn't show that the real capture is slow."], "members": [{"member": "v_O–H_i", "note": "It lies on site 2 of O's 4 kinds (2 Hf and 1 Zr at a mean 2.11 Å in the crystal). +2 is never the stable charge. Its own record has further notes."}, {"member": "C_O–H_i", "note": "It lies on site 1 of O's 4 kinds (1 Hf and 2 Zr at a mean 2.11 Å in the crystal). +2 is never the stable charge. Its own record has further notes. In C_O–H_i(+3), C has left its site. In C_O–H_i(+2), C has left its site.", "HSE06": 0.07, "r²SCAN": 0.01}, {"member": "W_Hf–H_i", "note": "Its own record has further notes."}]}]}